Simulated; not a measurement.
{"fragment": "Al(CH3CH(CH2)CH3)2", "formula": "AlC8H18", "abbreviations": {"CH3CH(CH2)CH3": "isobutyl, C4H9"}, "face": "Al₃Ta(110)", "about": "Part of a network of reactions for the thermal atomic layer deposition of Al3Ta on itself. The slab was cut from the crystal at rev-vdW-DF2's lattice (a = 3.846, c = 8.550 Å), and is 8.1 Å thick, with its lowest 57% of atoms held and Al outermost. In rev-vdW-DF2 it had the lowest surface energy of 23 endings of 9 low-index faces that aren't polar, each in its smallest cell, at chemical potentials midway between those of the film's equilibria with its two neighbouring solids. In rev-vdW-DF2's tests of this slab with Cl, CO and an adatom, a finer k-mesh than the energies' moved an energy of adsorption by up to 0.01 eV (0.7%), a wider cell (where the site was the same) by 0.01 eV (0.6%), and more held layers by 0.04 eV (2.3%), where the percentages are of those energies' mean size.", "method": "Plane-wave PAW DFT. rev-vdW-DF2 made the structures and vibrations, from starts that learned potentials proposed, and r²SCAN+rVV10, optB88-vdW and RPBE are single points on those structures. optB88-vdW is close kin to rev-vdW-DF2, so their agreement shows little, and RPBE has no dispersion, so it binds large fragments too weakly. A star marks what is adsorbed. Each fragment is alone in its cell on a clean face, where a film that grows is crowded and rough. Energies are electronic, with no zero-point energy unless they say so. The slab is Al66Ta18, with its lowest 48 atoms held, in a cell of 1.40 nm² by 27.5 Å, with a dipole correction. Its k-mesh is 2×2 shifted for structures and 3×3 for energies, which are extrapolated from a Gaussian smearing of 0.2 eV. Each energy had a search for lower electronic states. rev-vdW-DF2's also tested for a magnet, and the other methods have spin only where it found one. Free molecules and solids were relaxed in rev-vdW-DF2 too, in cells and meshes of their own, and each method has one cutoff for them and the slab. Atoms count as bonded within 1.22 times the sum of their covalent radii plus 0.1 Å, and hollows of different stacking aren't told apart. Wavenumbers are with the slab held still, so by the reduced mass the stretch of a bond to one of its atoms is too low, by up to about half where that atom is much the lighter.", "search": "The learned potential PET-MAD relaxed 112 starts, which were made by docking it at random sites. It then tried 96 changes to the lowest. Another learned potential relaxed 144 more starts. DFT relaxed 5 of the proposed structures.", "known_errors": ["Against 9 binding energies of H, O and small molecules on Ru, Rh and Ir, derived from measurements, the mean absolute error was 0.33 eV (29% of the mean size) in rev-vdW-DF2, 0.49 (43%) in r²SCAN+rVV10, 0.33 (29%) in optB88-vdW and 0.29 (25%) in RPBE. In rev-vdW-DF2, all of them were too strong. RPBE's error is mostly that of NH₃ and two alkanes, which it binds too weakly or not at all. In rev-vdW-DF2, 7 differences between them of over 0.2 eV (0.61 on average) were 25% off, and 100% had the right sign. So rev-vdW-DF2 missed our pass mark (0.2 eV and 25%, with differences under 50% off and 85% right in sign). Trends between faces are barely tested. No measured case had a halogen, a precursor or a large ligand, or was on Mo or a compound.", "In all 26 whole reactions that were checked against tabulated enthalpies (of metal halides, carbonyls and RuO₄), all four methods put the way from the gaseous precursor to the film too far uphill, by a mean 1.6 to 1.9 eV a molecule (47% to 57% of the mean size). Their spread doesn't show this error, and how it's shared among the steps is unknown.", "A random 75 early fragments were searched again, about three times as hard and from another seed. In rev-vdW-DF2 that found a state over 0.1 eV lower (3% of a mean formation energy) in 6 of them, by at most 0.8 eV. The larger ones among them had had about 50 to 65 starts on PET-MAD, where later ones have 112."], "first_starts_that_became_something_else_on_PET-MAD": {"Al(CH3CH(CH2)CH3)* + CH3CH(CH2)CH3*": 4}, "formation_energy_eV": {"reaction": "Al(solid) + 8 CH4(g) → Al(CH3CH(CH2)CH3)2* + 7 H2(g)", "rev-vdW-DF2": 4.24, "r²SCAN+rVV10": 4.84, "optB88-vdW": 4.04, "RPBE": 6.63, "range": "2.59 eV, 52% of their mean size (0.80 eV without RPBE)", "signs": "agree"}, "in_rev-vdW-DF2": {"bonded": "Al to 3 Al and 1 Ta", "bonds_to_the_slab_Å": {"Al1–Ta(s)": [2.81], "Al1–Al(s)": [2.83, 2.96, 3.07]}, "own_bonds_Å": {"Al1–C2": 2.01, "C2–C5": 1.54, "C5–C7": 1.53, "C5–C11": 1.53, "Al1–C15": 2.05, "C15–C18": 1.54, "C18–C20": 1.53, "C18–C24": 1.53}, "bader_charge_e": -0.13, "bader_charges_e": {"Al1": 1.48, "C2": -0.66, "C5": 0.08, "C7": 0.02, "C11": 0.02, "C15": -0.7, "C18": 0.07, "C20": 0.02, "C24": 0.02}, "work_function_eV": {"clean": 4.01, "with_it": 3.86}, "d_band_centre_of_the_bonded_atoms_when_clean_eV": 0.47, "largest_move_of_a_slab_atom_Å": 0.05, "wavenumbers_cm-1": "27 44 47 57 59 62 77 87 98 150 166 207 221 236 239 267 271 316 338 365 379 409 412 554 572 610 653 796 799 891 892 920 925 933 935 971 986 1036 1042 1139 1140 1151 1158 1174 1176 1293 1296 1299 1306 1342 1344 1361 1363 1376 1384 1421 1422 1432 1434 1442 1444 1445 1448 2790 2830 2832 2839 2873 2898 2906 2908 2915 2918 2962 2967 2978 2980 2982 2985 2988 2993", "poses_and_their_eV_above_it_on_the_structures_mesh": [["Al to 3 Al and 1 Ta", 0.0], ["Al to 4 Al and 1 Ta", 0.03]], "structure_Å": "Al1 0.00 0.00 1.56; C2 -1.25 -0.89 2.86; H3 -0.76 -0.90 3.86; H4 -1.35 -1.97 2.60; C5 -2.66 -0.28 3.00; H6 -3.09 -0.16 1.99; C7 -2.60 1.10 3.65; H8 -3.60 1.57 3.71; H9 -1.95 1.80 3.08; H10 -2.19 1.04 4.68; C11 -3.60 -1.20 3.79; H12 -3.23 -1.35 4.82; H13 -3.67 -2.19 3.31; H14 -4.62 -0.78 3.84; C15 1.34 1.14 2.62; H16 1.58 2.18 2.28; H17 0.74 1.34 3.53; C18 2.66 0.46 3.01; H19 3.20 0.20 2.07; C20 3.57 1.40 3.81; H21 4.53 0.93 4.06; H22 3.08 1.69 4.76; H23 3.78 2.33 3.25; C24 2.43 -0.84 3.77; H25 1.83 -1.56 3.18; H26 1.89 -0.66 4.71; H27 3.38 -1.34 4.02; Ta(s) -0.10 -0.16 -1.24; Al(s) -1.49 2.01 -0.01; Al(s) 1.29 -2.31 0.00; Al(s) 1.29 2.00 0.02"}, "doubts": ["Some of these results are doubtful; see the notes after them."], "notes_on_the_results": {"doubts": ["In DFT 1 of its 5 starts didn't stay whole, and the lowest of those became Al(CH3CH(CH2)CH3)* + CH3CH(CH2)CH3*, so this minimum may be a high and short-lived one, whose energy is no guide to how strongly the face binds it."]}, "run_times": ["a search for a fragment's poses with the learned potential PET-MAD (111 atoms): 722 s on 16 vCPUs (AMD EPYC).", "relaxations with a learned potential, and not DFT (111 atoms): 28 s on one shared H100.", "rev-vdW-DF2 relaxation of a slab, 6 runs (84 to 111 atoms): 35 to 466 s each on 16 vCPUs (AMD EPYC, Intel Xeon).", "rev-vdW-DF2 single point on a slab, with a search for lower electronic states, 4 runs (84 to 111 atoms): 17 to 1,401 s each on 16 vCPUs (AMD EPYC, Intel Xeon).", "r²SCAN+rVV10 single point on a slab, with a search for lower electronic states, 2 runs (84 to 111 atoms): 101 to 140 s each on 16 vCPUs (AMD EPYC).", "optB88-vdW single point on a slab, with a search for lower electronic states, 2 runs (84 to 111 atoms): 38 to 166 s each on 16 vCPUs (AMD EPYC, Intel Xeon).", "RPBE single point on a slab, with a search for lower electronic states, 2 runs (84 to 111 atoms): 43 to 302 s each on 16 vCPUs (AMD EPYC, Intel Xeon).", "rev-vdW-DF2 force constants of an adsorbate by finite differences in the DFT code, 5 runs (111 atoms): 488 to 2,981 s each on 16 vCPUs (AMD EPYC, Intel Xeon)."]}